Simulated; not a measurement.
{"formula": "CaAlSiO4F", "space_group": "C2/c", "property": "lattice thermal conductivity", "of": {"temperature_K": 600}, "method": {"name": "the phonons' Boltzmann equation with three-phonon, four-phonon and isotope scattering, and wave-like tunnelling between branches, on forces from r²SCAN", "program": "The DFT code, phono3py 4.13 and FourPhonon 1.3, with our own scripts for the force constants", "known_error": "In our test of r²SCAN near 300 K on 44 crystals that are bonded in three dimensions, it lay typically 13% above single crystals' measured values and 50% above polycrystals', and one in ten was off by a factor of 2."}, "notes": ["The conductivity is a mean over directions, for the perfect lattice as it is at 0 K, whether or not that survives to this temperature.", "The force constants were fitted to the forces in 86 randomly displaced supercells, with Born charges found by perturbation theory with r²SCAN.", "The strongest bonds set the cubic forces' share, which says little of a loosely held atom.", "The carriers' medians are weighted by the heat that each mode carries, and that of the free path needn't be the product of the other two. These medians follow whichever modes still carry the heat, so more scattering can raise them.", "Branches are counted from the lowest at each wavevector.", "The phonons' mesh has 490 wavevectors, and a listed mode's share of the heat is that of all its equivalent wavevectors together. The modes nearest Γ also stand for the longer waves that the mesh misses, so their shares, and those of the lowest frequencies, depend on the mesh. The four-phonon rates are sampled at random, so the lifetime and share of a mode that is scattered mostly that way can be far off.", "Tunnelling between branches is in the conductivity, and is left out of the shares of the heat and of the medians.", "The grains' walls are taken to scatter every phonon. The values by axis within one grain have the bulk crystal's tunnelling.", "An element's sites are numbered in the order in which the structure lists them.", "Wavevectors q are in the reciprocal axes of the conventional cell.", "The remaining notes are on the crystal's structure and ground state.", "The gap in r²SCAN is typically 20 to 30% too narrow, by our tests."], "values": {"conductivity_W_per_m_K": 4.1, "conductivity_by_axis_W_per_m_K": {"a": 4.3, "b": 4.1, "c": 3.2}, "principal_conductivities_W_per_m_K": [3.2, 4.1, 5.0], "isotopically_pure_conductivity_W_per_m_K": 4.1, "conductivity_in_100_nm_grains_W_per_m_K": 3.6, "conductivity_by_axis_within_one_100_nm_grain_W_per_m_K": {"a": 3.7, "b": 3.7, "c": 2.9}, "frequency_below_which_heat_is_carried_in_100_nm_grains_cm-1": {"50%": 156, "90%": 469}, "percent_of_heat_by_the_lowest_three_branches_in_100_nm_grains": 41, "lattice_thermal_diffusivity_mm2_per_s": 1.2, "isochoric_heat_capacity_MJ_per_m3_K": 3.41, "heat_carriers": {"median_free_path_nm": 4.1, "median_speed_km_per_s": 3.8, "median_lifetime_ps": 1.2, "percent_of_heat_capacity_that_carries_half_the_heat": 1.5}, "frequency_below_which_heat_is_carried_cm-1": {"50%": 135, "90%": 450}, "percent_of_heat_by_frequency_cm-1": {"0 to 100": 43, "100 to 200": 24, "200 to 300": 10, "300 to 400": 8, "400 to 500": 7, "500 to 600": 4, "over 600": 2}, "percent_of_heat_by_branch": {"1": 17, "2": 19, "3": 13, "4": 6, "5": 7, "6": 3, "7 to 48": 35}, "modes_that_carry_the_most_heat": [{"branch": 1, "at": "q = (1/7, 0, 0)", "equivalent_wavevectors": 2, "frequency_cm-1": 35, "speed_km_per_s": 4.2, "lifetime_ps": 28, "percent_of_heat": 2.9}, {"branch": 2, "at": "q = (0, 1/5, 1/7)", "equivalent_wavevectors": 4, "frequency_cm-1": 58, "speed_km_per_s": 5.3, "lifetime_ps": 9.2, "percent_of_heat": 2.6}, {"branch": 2, "at": "q = (1/7, 0, 0)", "equivalent_wavevectors": 2, "frequency_cm-1": 43, "speed_km_per_s": 5.2, "lifetime_ps": 15, "percent_of_heat": 2.3}, {"branch": 3, "at": "q = (0, 0, 1/7)", "equivalent_wavevectors": 2, "frequency_cm-1": 61, "speed_km_per_s": 7.7, "lifetime_ps": 6.7, "percent_of_heat": 2.2}, {"branch": 1, "at": "q = (1/7, 0, −1/7)", "equivalent_wavevectors": 2, "frequency_cm-1": 37, "speed_km_per_s": 4.8, "lifetime_ps": 14, "percent_of_heat": 1.9}, {"branch": 3, "at": "q = (1/7, 0, −1/7)", "equivalent_wavevectors": 2, "frequency_cm-1": 61, "speed_km_per_s": 6.8, "lifetime_ps": 6.8, "percent_of_heat": 1.9}, {"branch": 2, "at": "q = (0, 0, 1/7)", "equivalent_wavevectors": 2, "frequency_cm-1": 40, "speed_km_per_s": 5.6, "lifetime_ps": 11, "percent_of_heat": 1.9}, {"branch": 2, "at": "q = (0, 1/5, 0)", "equivalent_wavevectors": 2, "frequency_cm-1": 41, "speed_km_per_s": 4.9, "lifetime_ps": 11, "percent_of_heat": 1.7}], "heat_capacity_weighted_anharmonic_linewidth_percent_of_frequency": 3.8, "cubic_forces_at_classical_thermal_displacements_percent_of_harmonic": 18, "four_phonon_percent_of_heat_carrying_phonons_scattering": 16, "tunnelling_percent_of_conductivity": 26}, "structure": {"cell": {"a": 6.445, "b": 8.503, "c": 6.923, "beta": 114.81}, "sites": [["Ca", "4e", 0, 0.3356, 0.25], ["Al", "4a", 0, 0, 0], ["Si", "4e", 0, 0.6855, 0.25], ["O", "8f", 0.0981, 0.2054, 0.6113], ["O", "8f", 0.196, 0.4345, 0.9075], ["F", "4e", 0, 0.0676, 0.25]], "relaxed_in": "r²SCAN", "starting_structure": "a measured one from the Crystallography Open Database"}, "ground_state": {"method": "r²SCAN", "program": "dft", "energy_above_hull_meV_per_atom": 0, "magnetic_order": "none"}, "notes_on_the_results": {"notes": ["The direction of the lowest principal value lies 11° from c.", "The conductivity would be 17% higher without four-phonon scattering, and unchanged in the relaxation-time approximation.", "Our own correction for the longest sound waves, which phono3py's mesh samples poorly, gives 10% of the conductivity.", "Tunnelling isn't calculated again for the mean values without four-phonon scattering, with one isotope of each element and in grains, but is held at 1.0 W/(m K).", "By the fitted force constants, the lowest optical mode at Γ is 92 cm⁻¹, with 76% of its kinetic energy on Ca and 18% on O (14% on O2); and the lowest mode of the waves that double the cell, at q = (1/2, 1/2, 1/2), is 80 cm⁻¹, with 59% of its kinetic energy on Ca and 24% on O (17% on O2).", "A separate calculation of its harmonic spectrum, by frozen waves, found no imaginary mode at its own wavevectors."]}, "run_times": {"this_property": ["Drawing of randomly displaced supercells: 2 s on 4 vCPUs (AMD EPYC).", "r²SCAN single point, 66 runs: from 6 s (80 atoms, 4 k-points) to 22 s (80 atoms, 12 k-points) on 16 vCPUs (AMD EPYC), summing to 12 min.", "r²SCAN single point, 24 runs: from 16 s (48 atoms, 2×2×2 k-mesh) to 25 s (64 atoms, 6 k-points) on 4 vCPUs (AMD EPYC), summing to 7.3 min.", "r²SCAN DFPT permittivity and Born charges with their ground state (16 atoms, 63 k-points, further k-points of its own for the field's response): 8 s on 16 vCPUs (AMD EPYC).", "phono3py and FourPhonon, phonon Boltzmann transport with three-phonon scattering and randomly sampled four-phonon processes, after a fit of force constants to given forces (16 atoms, 490 three-phonon q-points): 6.9 min on 16 vCPUs (AMD EPYC).", "Together these used 5.5 vCPU-hours."]}}